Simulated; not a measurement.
{"material": "amorphous Nb₀.₆P₀.₄O₂.₅ on 4H-SiC", "family": "amorphous insulators on GaN and silicon carbide", "design": {"channel": "4H-SiC", "host": "Nb", "guest": "P", "share": 0.4, "nitrogen": 0}, "what": "one periodic stack of amorphous Nb₀.₆P₀.₄O₂.₅ and 4H-SiC(0001), with two interfaces", "formula": "Nb17C120H24O82P11Si120", "method": "Quenched from the melt with the learned potential PET-MAD, and partly relaxed in r²SCAN with the channel's inner planes held. The barriers use this stack's line-up, HSE06 edges for the channel, and dielectric-dependent PBE0 edges for the vibrating glass. The channel is two mirrored halves, whose backs are capped with hydrogen and face each other across a gap.", "check_against_measurements": {"summary": "Barriers for holes were compared with 18 photoemission values from three groups, mostly of simple oxides on GaN. A change of insulator within one group's values was 0.63 eV off, against 1.03 eV for predicting no change, but among the metal oxides alone it was hardly better than predicting no change. Barriers for electrons failed the same check (1.6 eV off, no better than no change), and oxynitrides, the interface's own dipole and the other properties are unchecked.", "properties": {"barrier for holes": {"bar": "missed, with an error in a change of 0.63 eV, where 0.5 was allowed and predicting no change gives 1.03", "least_change_taken_as_resolved": "0.65 eV"}}, "failed": {"barrier for electrons": "an error in a change of 1.63 eV, against a bar of 0.50 and 1.60 for predicting no change"}}, "known_limit": "Against 12 measured cases on GaN and SiC, ten of this method's conduction edges were within about 0.8 eV, as often high as low. MgO's was about 3 eV too low, and that of an oxide of Al and Ti 1.5 eV too high. So a change in the barrier for electrons between insulators was no better than predicting none.", "caveats": ["By our own rule, a cell is partly crystallised if its cations' strongest Bragg peak is over half a perfect crystal's. Glassy ones have 0.15 to 0.4 of it, and some lie between.", "The hybrid's gaps of these glasses can miss those of real films by about 2 eV either way. Silica's is 9.9 eV against a measured 8.9 (Afanas'ev and Stesmans, 2000), and MgO's barriers on GaN are 2.3 eV for holes and 0.1 for electrons, against a measured 1.2 and 2.8 (Supardan and colleagues, 2019)."], "quench_ps": 13.8, "partly_crystallised": false, "strongest_bragg_peak_of_the_cations": 0.209, "barriers_ev": {"electrons": 0.368, "holes": 2.259}, "r2scan_gap_at_one_k_point_ev": 1.356, "largest_force_left_ev_angstrom": 0.334, "structure_from_learned_potential": {"lattice_angstrom": [[9.228, 5.328, 0.0], [-9.228, 5.328, 0.0], [0.0, 0.0, 49.711]], "sites_fractional": [["Si", 0.0025, 0.5042, 0.5508], ["Si", 0.1683, 0.837, 0.5515], ["Si", 0.0004, 0.999, 0.5528], ["Si", 0.1652, 0.3357, 0.5511], ["Si", 0.3335, 0.668, 0.5517], ["Si", 0.3314, 0.166, 0.5516], ["Si", 0.5001, 0.4971, 0.553], ["Si", 0.6709, 0.8314, 0.553], ["Si", 0.5033, 0.0067, 0.5508], ["Si", 0.6666, 0.3427, 0.5498], ["Si", 0.8365, 0.6686, 0.5495], ["Si", 0.8275, 0.1723, 0.5517], ["C", 0.1693, 0.6711, 0.5386], ["C", 0.3352, 0.0019, 0.5388], ["C", 0.1648, 0.167, 0.5397], ["C", 0.335, 0.5014, 0.5393], ["C", 0.5038, 0.8364, 0.5407], ["C", 0.4957, 0.3323, 0.5383], ["C", 0.6658, 0.6651, 0.5389], ["C", 0.8339, 0.0038, 0.5408], ["C", 0.6656, 0.1723, 0.5379], ["C", 0.8366, 0.5032, 0.5377], ["C", 0.0024, 0.837, 0.5381], ["C", 0.9973, 0.3335, 0.5388], ["Si", 0.1671, 0.6676, 0.5007], ["Si", 0.3338, 0.0004, 0.5007], ["Si", 0.1661, 0.1665, 0.5011], ["Si", 0.334, 0.5002, 0.5011], ["Si", 0.5008, 0.8336, 0.5013], ["Si", 0.4986, 0.3331, 0.5006], ["Si", 0.6658, 0.6661, 0.5009], ["Si", 0.8337, 0.0007, 0.5015], ["Si", 0.6665, 0.1677, 0.5003], ["Si", 0.8341, 0.5006, 0.5002], ["Si", 0.0006, 0.8342, 0.5005], ["Si", 0.9991, 0.3329, 0.5007], ["C", 0.1667, 0.5, 0.4881], ["C", 0.3333, 0.8333, 0.4881], ["C", 0.1667, 1.0, 0.4881], ["C", 0.3333, 0.3333, 0.4881], ["C", 0.5, 0.6667, 0.4881], ["C", 0.5, 0.1667, 0.4881], ["C", 0.6667, 0.5, 0.4881], ["C", 0.8333, 0.8333, 0.4881], ["C", 0.6667, 1.0, 0.4881], ["C", 0.8333, 0.3333, 0.4881], ["C", 0.0, 0.6667, 0.4881], ["C", 0.0, 0.1667, 0.4881], ["Si", 0.1667, 0.5, 0.45], ["Si", 0.3333, 0.8333, 0.45], ["Si", 0.1667, 1.0, 0.45], ["Si", 0.3333, 0.3333, 0.45], ["Si", 0.5, 0.6667, 0.45], ["Si", 0.5, 0.1667, 0.45], ["Si", 0.6667, 0.5, 0.45], ["Si", 0.8333, 0.8333, 0.45], ["Si", 0.6667, 1.0, 0.45], ["Si", 0.8333, 0.3333, 0.45], ["Si", 0.0, 0.6667, 0.45], ["Si", 0.0, 0.1667, 0.45], ["C", 0.1667, 0.6667, 0.4373], ["C", 0.3333, 0.0, 0.4373], ["C", 0.1667, 0.1667, 0.4373], ["C", 0.3333, 0.5, 0.4373], ["C", 0.5, 0.8333, 0.4373], ["C", 0.5, 0.3333, 0.4373], ["C", 0.6667, 0.6667, 0.4373], ["C", 0.8333, 0.0, 0.4373], ["C", 0.6667, 0.1667, 0.4373], ["C", 0.8333, 0.5, 0.4373], ["C", 0.0, 0.8333, 0.4373], ["C", 0.0, 0.3333, 0.4373], ["Si", 0.1667, 0.6667, 0.3993], ["Si", 0.3333, 0.0, 0.3993], ["Si", 0.1667, 0.1667, 0.3993], ["Si", 0.3333, 0.5, 0.3993], ["Si", 0.5, 0.8333, 0.3993], ["Si", 0.5, 0.3333, 0.3993], ["Si", 0.6667, 0.6667, 0.3993], ["Si", 0.8333, 0.0, 0.3993], ["Si", 0.6667, 0.1667, 0.3993], ["Si", 0.8333, 0.5, 0.3993], ["Si", 0.0, 0.8333, 0.3993], ["Si", 0.0, 0.3333, 0.3993], ["C", 1.0, 0.5, 0.3868], ["C", 0.1667, 0.8333, 0.3868], ["C", 0.0, 0.0, 0.3868], ["C", 0.1667, 0.3333, 0.3868], ["C", 0.3333, 0.6667, 0.3868], ["C", 0.3333, 0.1667, 0.3868], ["C", 0.5, 0.5, 0.3868], ["C", 0.6667, 0.8333, 0.3868], ["C", 0.5, 1.0, 0.3868], ["C", 0.6667, 0.3333, 0.3868], ["C", 0.8333, 0.6667, 0.3868], ["C", 0.8333, 0.1667, 0.3868], ["Si", 1.0, 0.5, 0.3487], ["Si", 0.1667, 0.8333, 0.3487], ["Si", 0.0, 0.0, 0.3487], ["Si", 0.1667, 0.3333, 0.3487], ["Si", 0.3333, 0.6667, 0.3487], ["Si", 0.3333, 0.1667, 0.3487], ["Si", 0.5, 0.5, 0.3487], ["Si", 0.6667, 0.8333, 0.3487], ["Si", 0.5, 1.0, 0.3487], ["Si", 0.6667, 0.3333, 0.3487], ["Si", 0.8333, 0.6667, 0.3487], ["Si", 0.8333, 0.1667, 0.3487], ["C", 0.1667, 0.6667, 0.336], ["C", 0.3333, 0.0, 0.336], ["C", 0.1667, 0.1667, 0.336], ["C", 0.3333, 0.5, 0.336], ["C", 0.5, 0.8333, 0.336], ["C", 0.5, 0.3333, 0.336], ["C", 0.6667, 0.6667, 0.336], ["C", 0.8333, 0.0, 0.336], ["C", 0.6667, 0.1667, 0.336], ["C", 0.8333, 0.5, 0.336], ["C", 0.0, 0.8333, 0.336], ["C", 0.0, 0.3333, 0.336], ["H", 0.1667, 0.6667, 0.3145], ["H", 0.3333, 0.0, 0.3145], ["H", 0.1667, 0.1667, 0.3145], ["H", 0.3333, 0.5, 0.3145], ["H", 0.5, 0.8333, 0.3145], ["H", 0.5, 0.3333, 0.3145], ["H", 0.6667, 0.6667, 0.3145], ["H", 0.8333, 0.0, 0.3145], ["H", 0.6667, 0.1667, 0.3145], ["H", 0.8333, 0.5, 0.3145], ["H", 0.0, 0.8333, 0.3145], ["H", 0.0, 0.3333, 0.3145], ["Si", 0.0027, 0.5098, 0.9954], ["Si", 0.1629, 0.837, 0.9998], ["Si", 0.0014, 0.0045, 0.0027], ["Si", 0.1694, 0.3452, 0.9985], ["Si", 0.3377, 0.6666, 0.0009], ["Si", 0.3347, 0.172, 0.9992], ["Si", 0.4979, 0.4942, 0.0001], ["Si", 0.6625, 0.833, 0.001], ["Si", 0.4974, 0.9933, 0.0005], ["Si", 0.6717, 0.3276, 0.9999], ["Si", 0.8347, 0.673, 0.0012], ["Si", 0.8324, 0.1679, 0.0005], ["C", 0.1684, 0.6709, 0.011], ["C", 0.3316, 0.0024, 0.0113], ["C", 0.1687, 0.1738, 0.012], ["C", 0.3364, 0.5004, 0.0137], ["C", 0.4991, 0.832, 0.0146], ["C", 0.5045, 0.3316, 0.0122], ["C", 0.6642, 0.6649, 0.0121], ["C", 0.8327, 0.0015, 0.0129], ["C", 0.6651, 0.1625, 0.0135], ["C", 0.8338, 0.5025, 0.011], ["C", 0.0003, 0.8361, 0.0145], ["C", 0.9988, 0.339, 0.011], ["Si", 0.1664, 0.6671, 0.0498], ["Si", 0.3327, 0.0003, 0.0502], ["Si", 0.1675, 0.1687, 0.0504], ["Si", 0.3339, 0.4999, 0.0509], ["Si", 0.4997, 0.8329, 0.0514], ["Si", 0.5009, 0.3328, 0.0505], ["Si", 0.6656, 0.6659, 0.0506], ["Si", 0.833, 0.0006, 0.0509], ["Si", 0.6664, 0.1659, 0.051], ["Si", 0.8338, 0.5002, 0.0499], ["Si", 0.0003, 0.8335, 0.0516], ["Si", 0.0001, 0.3353, 0.0497], ["C", 0.1667, 0.5, 0.0632], ["C", 0.3333, 0.8333, 0.0632], ["C", 0.1667, 1.0, 0.0632], ["C", 0.3333, 0.3333, 0.0632], ["C", 0.5, 0.6667, 0.0632], ["C", 0.5, 0.1667, 0.0632], ["C", 0.6667, 0.5, 0.0632], ["C", 0.8333, 0.8333, 0.0632], ["C", 0.6667, 1.0, 0.0632], ["C", 0.8333, 0.3333, 0.0632], ["C", 0.0, 0.6667, 0.0632], ["C", 0.0, 0.1667, 0.0632], ["Si", 0.1667, 0.5, 0.1013], ["Si", 0.3333, 0.8333, 0.1013], ["Si", 0.1667, 1.0, 0.1013], ["Si", 0.3333, 0.3333, 0.1013], ["Si", 0.5, 0.6667, 0.1013], ["Si", 0.5, 0.1667, 0.1013], ["Si", 0.6667, 0.5, 0.1013], ["Si", 0.8333, 0.8333, 0.1013], ["Si", 0.6667, 1.0, 0.1013], ["Si", 0.8333, 0.3333, 0.1013], ["Si", 0.0, 0.6667, 0.1013], ["Si", 0.0, 0.1667, 0.1013], ["C", 0.1667, 0.6667, 0.114], ["C", 0.3333, 0.0, 0.114], ["C", 0.1667, 0.1667, 0.114], ["C", 0.3333, 0.5, 0.114], ["C", 0.5, 0.8333, 0.114], ["C", 0.5, 0.3333, 0.114], ["C", 0.6667, 0.6667, 0.114], ["C", 0.8333, 0.0, 0.114], ["C", 0.6667, 0.1667, 0.114], ["C", 0.8333, 0.5, 0.114], ["C", 0.0, 0.8333, 0.114], ["C", 0.0, 0.3333, 0.114], ["Si", 0.1667, 0.6667, 0.152], ["Si", 0.3333, 0.0, 0.152], ["Si", 0.1667, 0.1667, 0.152], ["Si", 0.3333, 0.5, 0.152], ["Si", 0.5, 0.8333, 0.152], ["Si", 0.5, 0.3333, 0.152], ["Si", 0.6667, 0.6667, 0.152], ["Si", 0.8333, 0.0, 0.152], ["Si", 0.6667, 0.1667, 0.152], ["Si", 0.8333, 0.5, 0.152], ["Si", 0.0, 0.8333, 0.152], ["Si", 0.0, 0.3333, 0.152], ["C", 1.0, 0.5, 0.1645], ["C", 0.1667, 0.8333, 0.1645], ["C", 0.0, 0.0, 0.1645], ["C", 0.1667, 0.3333, 0.1645], ["C", 0.3333, 0.6667, 0.1645], ["C", 0.3333, 0.1667, 0.1645], ["C", 0.5, 0.5, 0.1645], ["C", 0.6667, 0.8333, 0.1645], ["C", 0.5, 1.0, 0.1645], ["C", 0.6667, 0.3333, 0.1645], ["C", 0.8333, 0.6667, 0.1645], ["C", 0.8333, 0.1667, 0.1645], ["Si", 1.0, 0.5, 0.2026], ["Si", 0.1667, 0.8333, 0.2026], ["Si", 0.0, 0.0, 0.2026], ["Si", 0.1667, 0.3333, 0.2026], ["Si", 0.3333, 0.6667, 0.2026], ["Si", 0.3333, 0.1667, 0.2026], ["Si", 0.5, 0.5, 0.2026], ["Si", 0.6667, 0.8333, 0.2026], ["Si", 0.5, 1.0, 0.2026], ["Si", 0.6667, 0.3333, 0.2026], ["Si", 0.8333, 0.6667, 0.2026], ["Si", 0.8333, 0.1667, 0.2026], ["C", 0.1667, 0.6667, 0.2153], ["C", 0.3333, 0.0, 0.2153], ["C", 0.1667, 0.1667, 0.2153], ["C", 0.3333, 0.5, 0.2153], ["C", 0.5, 0.8333, 0.2153], ["C", 0.5, 0.3333, 0.2153], ["C", 0.6667, 0.6667, 0.2153], ["C", 0.8333, 0.0, 0.2153], ["C", 0.6667, 0.1667, 0.2153], ["C", 0.8333, 0.5, 0.2153], ["C", 0.0, 0.8333, 0.2153], ["C", 0.0, 0.3333, 0.2153], ["H", 0.1667, 0.6667, 0.2368], ["H", 0.3333, 0.0, 0.2368], ["H", 0.1667, 0.1667, 0.2368], ["H", 0.3333, 0.5, 0.2368], ["H", 0.5, 0.8333, 0.2368], ["H", 0.5, 0.3333, 0.2368], ["H", 0.6667, 0.6667, 0.2368], ["H", 0.8333, 0.0, 0.2368], ["H", 0.6667, 0.1667, 0.2368], ["H", 0.8333, 0.5, 0.2368], ["H", 0.0, 0.8333, 0.2368], ["H", 0.0, 0.3333, 0.2368], ["O", 0.6875, 0.6106, 0.6264], ["O", 0.1302, 0.8511, 0.9664], ["O", 0.8598, 0.3336, 0.9286], ["P", 0.4261, 0.3262, 0.9457], ["Nb", 0.1764, 0.0012, 0.6095], ["Nb", 0.5762, 0.8956, 0.9395], ["O", 0.8568, 0.7177, 0.9684], ["Nb", 0.7651, 0.0289, 0.6568], ["O", 0.4371, 0.0458, 0.8159], ["O", 0.2914, 0.1896, 0.7318], ["O", 0.4904, 0.9629, 0.7127], ["Nb", 0.169, 0.5036, 0.6056], ["O", 0.64, 0.1025, 0.9296], ["O", 0.1416, 0.1382, 0.6325], ["O", 0.6168, 0.9819, 0.8612], ["O", 0.7903, 0.7832, 0.7137], ["O", 0.4852, 0.2923, 0.7957], ["O", 0.7268, 0.8887, 0.9198], ["O", 0.1079, 0.3578, 0.6709], ["O", 0.1857, 0.3823, 0.9672], ["P", 0.1548, 0.1762, 0.717], ["O", 0.4857, 0.4663, 0.9669], ["O", 0.9408, 0.4873, 0.8835], ["O", 0.0028, 0.8103, 0.6279], ["O", 0.2789, 0.4659, 0.632], ["O", 0.8162, 0.1613, 0.967], ["O", 0.6419, 0.4021, 0.6583], ["O", 0.4222, 0.7561, 0.9226], ["O", 0.3029, 0.7898, 0.6788], ["O", 0.5213, 0.0332, 0.5845], ["Nb", 0.5589, 0.1008, 0.8545], ["O", 0.9946, 0.3829, 0.6288], ["O", 0.6684, 0.2671, 0.8763], ["Nb", 0.1283, 0.7664, 0.6534], ["O", 0.6888, 0.3019, 0.9671], ["O", 0.0203, 0.5083, 0.583], ["Nb", 0.8096, 0.4029, 0.8505], ["O", 0.1992, 0.6781, 0.7989], ["O", 0.3217, 0.6558, 0.5846], ["O", 0.8455, 0.6782, 0.5821], ["O", 0.5763, 0.9083, 0.6709], ["O", 0.9689, 0.8617, 0.9269], ["O", 0.5362, 0.3168, 0.9302], ["P", 0.6536, 0.1285, 0.6033], ["O", 0.3403, 0.193, 0.9661], ["O", 0.8147, 0.8443, 0.8236], ["O", 0.4291, 0.4151, 0.6786], ["O", 0.1368, 0.7421, 0.9095], ["O", 0.3689, 0.0104, 0.8748], ["O", 0.4416, 0.0769, 0.7655], ["O", 0.1763, 0.8609, 0.5842], ["O", 0.1045, 0.2711, 0.727], ["O", 0.17, 0.6725, 0.6293], ["O", 0.5581, 0.6094, 0.7489], ["O", 0.002, 0.9796, 0.5863], ["O", 0.1915, 0.722, 0.8494], ["Nb", 0.1916, 0.8414, 0.8769], ["O", 0.0027, 0.5376, 0.9638], ["O", 0.6331, 0.4787, 0.7067], ["P", 0.5498, 0.3725, 0.6829], ["O", 0.6543, 0.8318, 0.9687], ["O", 0.4876, 0.2169, 0.694], ["Nb", 0.7332, 0.7127, 0.9131], ["O", 0.4094, 0.3086, 0.6301], ["P", 0.747, 0.2275, 0.9471], ["Nb", 0.3161, 0.5312, 0.938], ["O", 0.8719, 0.9922, 0.6849], ["Nb", 0.2488, 0.3042, 0.6534], ["P", 0.9295, 0.9002, 0.6989], ["O", 0.0099, 0.732, 0.8196], ["O", 0.993, 0.4948, 0.8297], ["Nb", 0.9759, 0.544, 0.9191], ["O", 0.0309, 0.0031, 0.7216], ["O", 0.6946, 0.8225, 0.5857], ["Nb", 0.5855, 0.4063, 0.6144], ["O", 0.0472, 0.8763, 0.8663], ["O", 0.6683, 0.371, 0.5816], ["O", 0.7524, 0.7216, 0.877], ["O", 0.232, 0.9254, 0.7197], ["O", 0.9935, 0.5217, 0.6696], ["O", 0.1859, 0.1748, 0.6864], ["O", 0.1642, 0.5088, 0.9202], ["P", 0.1021, 0.6546, 0.8211], ["O", 0.5043, 0.48, 0.5857], ["O", 0.6644, 0.0282, 0.6237], ["P", 0.4582, 0.1451, 0.7931], ["P", 0.4495, 0.8419, 0.6921], ["O", 0.7534, 0.5339, 0.8418], ["Nb", 0.3896, 0.0768, 0.7255], ["P", 0.9929, 0.8559, 0.9559], ["O", 0.2608, 0.9544, 0.6398], ["P", 0.9886, 0.3847, 0.6597], ["O", 0.9972, 0.834, 0.6819], ["O", 0.4667, 0.7165, 0.7042], ["O", 0.5438, 0.6014, 0.9211], ["O", 0.8301, 0.5894, 0.921], ["O", 0.8441, 0.2327, 0.6656], ["O", 0.0014, 0.9922, 0.9694], ["Nb", 0.8162, 0.7831, 0.6099], ["O", 0.8272, 0.9305, 0.6355], ["O", 0.312, 0.1458, 0.5848], ["O", 0.629, 0.2321, 0.6203], ["O", 0.3165, 0.3474, 0.9291], ["Nb", 0.8698, 0.7519, 0.8433], ["O", 0.1597, 0.3498, 0.5839], ["O", 0.493, 0.9673, 0.9689], ["Nb", 0.5891, 0.6318, 0.7159], ["O", 0.7088, 0.2426, 0.828], ["O", 0.3551, 0.6614, 0.9688], ["O", 0.7938, 0.1833, 0.5852]]}, "structure_after_r2scan": {"lattice_angstrom": [[9.228, 5.328, 0.0], [-9.228, 5.328, 0.0], [0.0, 0.0, 49.711]], "sites_fractional": [["Si", 0.0004, 0.5008, 0.5511], ["Si", 0.1676, 0.8346, 0.5507], ["Si", 0.0005, 0.998, 0.5518], ["Si", 0.1638, 0.3341, 0.5518], ["Si", 0.331, 0.6649, 0.5526], ["Si", 0.3315, 0.1645, 0.5511], ["Si", 0.5001, 0.4953, 0.5529], ["Si", 0.6702, 0.8288, 0.5527], ["Si", 0.5009, 0.0028, 0.5504], ["Si", 0.6672, 0.3409, 0.5496], ["Si", 0.8368, 0.6667, 0.5488], ["Si", 0.825, 0.1676, 0.5521], ["C", 0.1677, 0.668, 0.5388], ["C", 0.3344, 0.0, 0.5383], ["C", 0.1651, 0.167, 0.5396], ["C", 0.3342, 0.4998, 0.5398], ["C", 0.5018, 0.8328, 0.5408], ["C", 0.4962, 0.3308, 0.5383], ["C", 0.6655, 0.663, 0.5387], ["C", 0.8329, 0.0017, 0.5406], ["C", 0.6646, 0.1697, 0.5381], ["C", 0.8367, 0.5013, 0.5373], ["C", 0.002, 0.8353, 0.5376], ["C", 0.9954, 0.3304, 0.5392], ["Si", 0.1668, 0.6669, 0.5008], ["Si", 0.3336, 0.0001, 0.5005], ["Si", 0.1662, 0.1668, 0.501], ["Si", 0.3338, 0.5, 0.5013], ["Si", 0.5001, 0.8325, 0.5014], ["Si", 0.4988, 0.3328, 0.5006], ["Si", 0.6656, 0.6656, 0.5008], ["Si", 0.8335, 0.0006, 0.5013], ["Si", 0.6664, 0.1674, 0.5003], ["Si", 0.8344, 0.5002, 0.5], ["Si", 0.0007, 0.8339, 0.5002], ["Si", 0.9986, 0.3323, 0.5009], ["C", 0.1667, 0.5, 0.4881], ["C", 0.3333, 0.8333, 0.4881], ["C", 0.1667, 1.0, 0.4881], ["C", 0.3333, 0.3333, 0.4881], ["C", 0.5, 0.6667, 0.4881], ["C", 0.5, 0.1667, 0.4881], ["C", 0.6667, 0.5, 0.4881], ["C", 0.8333, 0.8333, 0.4881], ["C", 0.6667, 1.0, 0.4881], ["C", 0.8333, 0.3333, 0.4881], ["C", 0.0, 0.6667, 0.4881], ["C", 0.0, 0.1667, 0.4881], ["Si", 0.1667, 0.5, 0.45], ["Si", 0.3333, 0.8333, 0.45], ["Si", 0.1667, 1.0, 0.45], ["Si", 0.3333, 0.3333, 0.45], ["Si", 0.5, 0.6667, 0.45], ["Si", 0.5, 0.1667, 0.45], ["Si", 0.6667, 0.5, 0.45], ["Si", 0.8333, 0.8333, 0.45], ["Si", 0.6667, 1.0, 0.45], ["Si", 0.8333, 0.3333, 0.45], ["Si", 0.0, 0.6667, 0.45], ["Si", 0.0, 0.1667, 0.45], ["C", 0.1667, 0.6667, 0.4373], ["C", 0.3333, 0.0, 0.4373], ["C", 0.1667, 0.1667, 0.4373], ["C", 0.3333, 0.5, 0.4373], ["C", 0.5, 0.8333, 0.4373], ["C", 0.5, 0.3333, 0.4373], ["C", 0.6667, 0.6667, 0.4373], ["C", 0.8333, 0.0, 0.4373], ["C", 0.6667, 0.1667, 0.4373], ["C", 0.8333, 0.5, 0.4373], ["C", 0.0, 0.8333, 0.4373], ["C", 0.0, 0.3333, 0.4373], ["Si", 0.1667, 0.6667, 0.3993], ["Si", 0.3333, 0.0, 0.3993], ["Si", 0.1667, 0.1667, 0.3993], ["Si", 0.3333, 0.5, 0.3993], ["Si", 0.5, 0.8333, 0.3993], ["Si", 0.5, 0.3333, 0.3993], ["Si", 0.6667, 0.6667, 0.3993], ["Si", 0.8333, 0.0, 0.3993], ["Si", 0.6667, 0.1667, 0.3993], ["Si", 0.8333, 0.5, 0.3993], ["Si", 0.0, 0.8333, 0.3993], ["Si", 0.0, 0.3333, 0.3993], ["C", 1.0, 0.5, 0.3868], ["C", 0.1667, 0.8333, 0.3868], ["C", 0.0, 0.0, 0.3868], ["C", 0.1667, 0.3333, 0.3868], ["C", 0.3333, 0.6667, 0.3868], ["C", 0.3333, 0.1667, 0.3868], ["C", 0.5, 0.5, 0.3868], ["C", 0.6667, 0.8333, 0.3868], ["C", 0.5, 1.0, 0.3868], ["C", 0.6667, 0.3333, 0.3868], ["C", 0.8333, 0.6667, 0.3868], ["C", 0.8333, 0.1667, 0.3868], ["Si", 1.0, 0.5, 0.3487], ["Si", 0.1667, 0.8333, 0.3487], ["Si", 0.0, 0.0, 0.3487], ["Si", 0.1667, 0.3333, 0.3487], ["Si", 0.3333, 0.6667, 0.3487], ["Si", 0.3333, 0.1667, 0.3487], ["Si", 0.5, 0.5, 0.3487], ["Si", 0.6667, 0.8333, 0.3487], ["Si", 0.5, 1.0, 0.3487], ["Si", 0.6667, 0.3333, 0.3487], ["Si", 0.8333, 0.6667, 0.3487], ["Si", 0.8333, 0.1667, 0.3487], ["C", 0.1667, 0.6667, 0.336], ["C", 0.3333, 0.0, 0.336], ["C", 0.1667, 0.1667, 0.336], ["C", 0.3333, 0.5, 0.336], ["C", 0.5, 0.8333, 0.336], ["C", 0.5, 0.3333, 0.336], ["C", 0.6667, 0.6667, 0.336], ["C", 0.8333, 0.0, 0.336], ["C", 0.6667, 0.1667, 0.336], ["C", 0.8333, 0.5, 0.336], ["C", 0.0, 0.8333, 0.336], ["C", 0.0, 0.3333, 0.336], ["H", 0.1667, 0.6667, 0.3145], ["H", 0.3333, 0.0, 0.3145], ["H", 0.1667, 0.1667, 0.3145], ["H", 0.3333, 0.5, 0.3145], ["H", 0.5, 0.8333, 0.3145], ["H", 0.5, 0.3333, 0.3145], ["H", 0.6667, 0.6667, 0.3145], ["H", 0.8333, 0.0, 0.3145], ["H", 0.6667, 0.1667, 0.3145], ["H", 0.8333, 0.5, 0.3145], ["H", 0.0, 0.8333, 0.3145], ["H", 0.0, 0.3333, 0.3145], ["Si", 0.0012, 0.5076, 0.9952], ["Si", 0.1626, 0.8358, 0.9996], ["Si", 0.0008, 0.0032, 0.0025], ["Si", 0.1686, 0.3437, 0.9985], ["Si", 0.3375, 0.6658, 0.0003], ["Si", 0.3344, 0.1706, 0.9993], ["Si", 0.498, 0.4931, 0.0001], ["Si", 0.6623, 0.8314, 0.0009], ["Si", 0.496, 0.9918, 0.0005], ["Si", 0.6705, 0.3259, 0.9998], ["Si", 0.8338, 0.6717, 0.0012], ["Si", 0.8315, 0.1659, 0.0008], ["C", 0.1678, 0.6694, 0.0106], ["C", 0.3309, 0.0013, 0.0113], ["C", 0.1682, 0.1725, 0.0118], ["C", 0.3361, 0.4997, 0.0134], ["C", 0.4988, 0.8308, 0.0144], ["C", 0.5041, 0.3305, 0.0122], ["C", 0.6639, 0.6638, 0.0122], ["C", 0.8324, 0.0001, 0.0128], ["C", 0.6642, 0.1611, 0.0135], ["C", 0.8331, 0.5012, 0.0107], ["C", 1.0, 0.8351, 0.0144], ["C", 0.9981, 0.3372, 0.0109], ["Si", 0.1665, 0.6669, 0.0496], ["Si", 0.3326, 0.0, 0.0501], ["Si", 0.1673, 0.1685, 0.0503], ["Si", 0.3339, 0.4999, 0.0507], ["Si", 0.4996, 0.8326, 0.0512], ["Si", 0.501, 0.3326, 0.0504], ["Si", 0.6654, 0.6655, 0.0505], ["Si", 0.8328, 0.0002, 0.0508], ["Si", 0.666, 0.1655, 0.0509], ["Si", 0.8335, 0.4999, 0.0498], ["Si", 0.0003, 0.8334, 0.0514], ["Si", 0.9999, 0.3349, 0.0496], ["C", 0.1667, 0.5, 0.0632], ["C", 0.3333, 0.8333, 0.0632], ["C", 0.1667, 1.0, 0.0632], ["C", 0.3333, 0.3333, 0.0632], ["C", 0.5, 0.6667, 0.0632], ["C", 0.5, 0.1667, 0.0632], ["C", 0.6667, 0.5, 0.0632], ["C", 0.8333, 0.8333, 0.0632], ["C", 0.6667, 1.0, 0.0632], ["C", 0.8333, 0.3333, 0.0632], ["C", 0.0, 0.6667, 0.0632], ["C", 0.0, 0.1667, 0.0632], ["Si", 0.1667, 0.5, 0.1013], ["Si", 0.3333, 0.8333, 0.1013], ["Si", 0.1667, 1.0, 0.1013], ["Si", 0.3333, 0.3333, 0.1013], ["Si", 0.5, 0.6667, 0.1013], ["Si", 0.5, 0.1667, 0.1013], ["Si", 0.6667, 0.5, 0.1013], ["Si", 0.8333, 0.8333, 0.1013], ["Si", 0.6667, 1.0, 0.1013], ["Si", 0.8333, 0.3333, 0.1013], ["Si", 0.0, 0.6667, 0.1013], ["Si", 0.0, 0.1667, 0.1013], ["C", 0.1667, 0.6667, 0.114], ["C", 0.3333, 0.0, 0.114], ["C", 0.1667, 0.1667, 0.114], ["C", 0.3333, 0.5, 0.114], ["C", 0.5, 0.8333, 0.114], ["C", 0.5, 0.3333, 0.114], ["C", 0.6667, 0.6667, 0.114], ["C", 0.8333, 0.0, 0.114], ["C", 0.6667, 0.1667, 0.114], ["C", 0.8333, 0.5, 0.114], ["C", 0.0, 0.8333, 0.114], ["C", 0.0, 0.3333, 0.114], ["Si", 0.1667, 0.6667, 0.152], ["Si", 0.3333, 0.0, 0.152], ["Si", 0.1667, 0.1667, 0.152], ["Si", 0.3333, 0.5, 0.152], ["Si", 0.5, 0.8333, 0.152], ["Si", 0.5, 0.3333, 0.152], ["Si", 0.6667, 0.6667, 0.152], ["Si", 0.8333, 0.0, 0.152], ["Si", 0.6667, 0.1667, 0.152], ["Si", 0.8333, 0.5, 0.152], ["Si", 0.0, 0.8333, 0.152], ["Si", 0.0, 0.3333, 0.152], ["C", 1.0, 0.5, 0.1645], ["C", 0.1667, 0.8333, 0.1645], ["C", 0.0, 0.0, 0.1645], ["C", 0.1667, 0.3333, 0.1645], ["C", 0.3333, 0.6667, 0.1645], ["C", 0.3333, 0.1667, 0.1645], ["C", 0.5, 0.5, 0.1645], ["C", 0.6667, 0.8333, 0.1645], ["C", 0.5, 1.0, 0.1645], ["C", 0.6667, 0.3333, 0.1645], ["C", 0.8333, 0.6667, 0.1645], ["C", 0.8333, 0.1667, 0.1645], ["Si", 1.0, 0.5, 0.2026], ["Si", 0.1667, 0.8333, 0.2026], ["Si", 0.0, 0.0, 0.2026], ["Si", 0.1667, 0.3333, 0.2026], ["Si", 0.3333, 0.6667, 0.2026], ["Si", 0.3333, 0.1667, 0.2026], ["Si", 0.5, 0.5, 0.2026], ["Si", 0.6667, 0.8333, 0.2026], ["Si", 0.5, 1.0, 0.2026], ["Si", 0.6667, 0.3333, 0.2026], ["Si", 0.8333, 0.6667, 0.2026], ["Si", 0.8333, 0.1667, 0.2026], ["C", 0.1667, 0.6667, 0.2153], ["C", 0.3333, 0.0, 0.2153], ["C", 0.1667, 0.1667, 0.2153], ["C", 0.3333, 0.5, 0.2153], ["C", 0.5, 0.8333, 0.2153], ["C", 0.5, 0.3333, 0.2153], ["C", 0.6667, 0.6667, 0.2153], ["C", 0.8333, 0.0, 0.2153], ["C", 0.6667, 0.1667, 0.2153], ["C", 0.8333, 0.5, 0.2153], ["C", 0.0, 0.8333, 0.2153], ["C", 0.0, 0.3333, 0.2153], ["H", 0.1667, 0.6667, 0.2368], ["H", 0.3333, 0.0, 0.2368], ["H", 0.1667, 0.1667, 0.2368], ["H", 0.3333, 0.5, 0.2368], ["H", 0.5, 0.8333, 0.2368], ["H", 0.5, 0.3333, 0.2368], ["H", 0.6667, 0.6667, 0.2368], ["H", 0.8333, 0.0, 0.2368], ["H", 0.6667, 0.1667, 0.2368], ["H", 0.8333, 0.5, 0.2368], ["H", 0.0, 0.8333, 0.2368], ["H", 0.0, 0.3333, 0.2368], ["O", 0.6946, 0.6101, 0.6259], ["O", 0.1286, 0.8485, 0.9661], ["O", 0.8554, 0.3253, 0.9286], ["P", 0.4265, 0.3244, 0.9459], ["Nb", 0.1758, 0.9968, 0.6081], ["Nb", 0.5674, 0.8871, 0.9402], ["O", 0.8551, 0.7166, 0.9683], ["Nb", 0.7586, 0.0037, 0.655], ["O", 0.4301, 0.0081, 0.8053], ["O", 0.2798, 0.1232, 0.7284], ["O", 0.4838, 0.9154, 0.7063], ["Nb", 0.1586, 0.4974, 0.607], ["O", 0.6365, 0.0941, 0.93], ["O", 0.1454, 0.1398, 0.6305], ["O", 0.6029, 0.9378, 0.8482], ["O", 0.7746, 0.7425, 0.7119], ["O", 0.4993, 0.2414, 0.7766], ["O", 0.7206, 0.8845, 0.9191], ["O", 0.0965, 0.319, 0.6708], ["O", 0.184, 0.3821, 0.9671], ["P", 0.1498, 0.1275, 0.7142], ["O", 0.487, 0.4638, 0.9668], ["O", 0.9233, 0.4712, 0.8839], ["O", 0.006, 0.8257, 0.6264], ["O", 0.2714, 0.4595, 0.6334], ["O", 0.8142, 0.1565, 0.9672], ["O", 0.6541, 0.3949, 0.6559], ["O", 0.4175, 0.7541, 0.9214], ["O", 0.3056, 0.7397, 0.6722], ["O", 0.5133, 0.021, 0.584], ["Nb", 0.5495, 0.0628, 0.8468], ["O", 0.9883, 0.3682, 0.6307], ["O", 0.6638, 0.2054, 0.8738], ["Nb", 0.1441, 0.7803, 0.6563], ["O", 0.6851, 0.296, 0.9669], ["O", 0.0125, 0.5001, 0.5836], ["Nb", 0.7936, 0.3657, 0.8518], ["O", 0.1676, 0.6214, 0.7976], ["O", 0.3121, 0.6491, 0.5855], ["O", 0.8516, 0.6762, 0.5814], ["O", 0.5755, 0.8458, 0.6668], ["O", 0.9674, 0.8575, 0.9267], ["O", 0.5344, 0.3146, 0.9296], ["P", 0.6431, 0.1138, 0.6033], ["O", 0.3422, 0.1911, 0.9661], ["O", 0.7906, 0.7888, 0.8207], ["O", 0.4479, 0.4029, 0.6814], ["O", 0.1306, 0.7297, 0.9078], ["O", 0.3597, 0.9783, 0.8667], ["O", 0.4125, 0.9972, 0.754], ["O", 0.1766, 0.8569, 0.5835], ["O", 0.1006, 0.2183, 0.7266], ["O", 0.1376, 0.6589, 0.6312], ["O", 0.5242, 0.5387, 0.7451], ["O", 0.0059, 0.9798, 0.585], ["O", 0.1727, 0.6799, 0.8477], ["Nb", 0.1839, 0.8127, 0.8736], ["O", 0.9999, 0.5331, 0.9632], ["O", 0.657, 0.4477, 0.7059], ["P", 0.5698, 0.3573, 0.6814], ["O", 0.6528, 0.8267, 0.9685], ["O", 0.5012, 0.1934, 0.6894], ["Nb", 0.7299, 0.7118, 0.9133], ["O", 0.4153, 0.3117, 0.6304], ["P", 0.7434, 0.2201, 0.9474], ["Nb", 0.3118, 0.5255, 0.9379], ["O", 0.8623, 0.95, 0.6817], ["Nb", 0.2495, 0.2938, 0.6529], ["P", 0.9092, 0.8523, 0.696], ["O", 0.9786, 0.6724, 0.8189], ["O", 0.9747, 0.4438, 0.8308], ["Nb", 0.9685, 0.5367, 0.9195], ["O", 0.0266, 0.9532, 0.7166], ["O", 0.6945, 0.8173, 0.5851], ["Nb", 0.5901, 0.4061, 0.6136], ["O", 0.0391, 0.8427, 0.862], ["O", 0.6764, 0.3751, 0.5814], ["O", 0.7503, 0.7117, 0.8771], ["O", 0.2404, 0.9085, 0.6946], ["O", 0.9767, 0.4763, 0.6759], ["O", 0.1937, 0.1496, 0.684], ["O", 0.1608, 0.5006, 0.9196], ["P", 0.0771, 0.6025, 0.8209], ["O", 0.5062, 0.4779, 0.5857], ["O", 0.6423, 0.012, 0.6248], ["P", 0.4502, 0.0883, 0.7799], ["P", 0.4464, 0.788, 0.687], ["O", 0.7285, 0.4923, 0.8452], ["Nb", 0.3858, 0.0331, 0.7142], ["P", 0.9914, 0.8537, 0.9558], ["O", 0.267, 0.9539, 0.6389], ["P", 0.9789, 0.3559, 0.6617], ["O", 0.968, 0.7784, 0.6779], ["O", 0.4512, 0.6638, 0.7017], ["O", 0.5402, 0.5987, 0.9209], ["O", 0.8273, 0.5852, 0.9218], ["O", 0.8334, 0.1992, 0.6658], ["O", 0.0004, 0.9904, 0.9691], ["Nb", 0.8225, 0.7817, 0.6084], ["O", 0.8439, 0.9509, 0.6301], ["O", 0.3146, 0.1456, 0.5843], ["O", 0.6181, 0.2213, 0.6186], ["O", 0.3148, 0.3435, 0.9294], ["Nb", 0.8489, 0.7087, 0.8428], ["O", 0.1558, 0.3484, 0.5845], ["O", 0.4866, 0.9623, 0.9688], ["Nb", 0.5731, 0.5768, 0.7129], ["O", 0.6906, 0.224, 0.8244], ["O", 0.3562, 0.6618, 0.968], ["O", 0.7851, 0.1669, 0.5858]]}, "definitions": "The barrier for holes is the channel's valence edge less the insulator's, and that for electrons is the insulator's conduction edge less the channel's. By our own rule, the glass's valence edge passes over one filled level for every 20 anions, which in oxides usually puts it 0.2 to 0.7 eV under the highest, and with nitrogen can put it further. Its conduction edge passes over up to as many empty levels that are spread over fewer than ten atoms.", "run_times": ["r²SCAN and HSE06 on the channel's crystal (8 atoms): 8 s on 16 vCPUs (Intel Xeon).", "melt, quench and vibrations of the glass with PET-MAD, 6 runs (105 atoms): 1,366 to 2,475 s each on 4 vCPUs (AMD EPYC).", "r²SCAN relaxation of the glass in the DFT code, 6 runs (105 atoms): 176 to 1,262 s each on 16 vCPUs (AMD EPYC, Intel Xeon).", "levels of the glass in the DFT code, once with HSE06 and twice with dielectric-dependent PBE0, 6 runs (105 atoms): 277 to 709 s each on 16 vCPUs (AMD EPYC, Intel Xeon).", "melt and quench of the insulator on the channel with PET-MAD, 10 runs (278 atoms): 861 to 1,736 s each on 16 vCPUs (AMD EPYC, Intel Xeon).", "r²SCAN relaxation of the stack in the DFT code, 10 runs (374 atoms): 336 to 1,596 s each on 16 vCPUs (AMD EPYC, Intel Xeon)."]}